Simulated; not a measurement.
{"formula": "CaIrGe2", "space_group": "Immm", "property": "orbital make-up of the electronic states", "method": {"name": "r²SCAN, with Löwdin's projections of the states", "program": "our DFT code", "known_error": "In our tests on 61 crystals, our DFT code and VASP agreed within 0.05 eV on a centre and 1 point on a share nine times in ten, but another choice of orbitals often changes a share by 10 to 60% of itself, and typically moves a centre by 0.1 eV, or by 0.3 for an early metal's d and 0.7 for a metal's p."}, "notes": ["Our DFT code projects the states on free atoms' orbitals, made orthogonal by Löwdin's method, and our own script averages over energy, so counts and shares are approximate.", "A shell's centre is the mean energy of the middle 80% of its filled states, over all its element's atoms, and its marks are the means around their 10% and 90% points. Its count includes its share of the bonds, so a formally empty shell has one too.", "Energies are from the Fermi level, and states are counted down to −12 eV, or −17 for Ge 4s and Ge 4p. A shell may have gaps between its marks, so its centre is a mean and needn't be a level. Weight in a distant band can pull a mark far out, and the centre too.", "Densities of states are of both spins, and are converged to about 5%, except beside narrow peaks and in dips. Those at the Fermi level are averaged over about 0.1 eV, so beside a steep edge they take in its tail.", "The rest of the states lies in shells that aren't named, such as most elements' outer s, or in no orbital, as between the atoms. Most metals' empty p shells aren't projected on, so their neighbours' counts and shares take in part of that weight.", "The empty d shell of Ca is projected on for the shares, and not for the counts.", "The d shell of Ca is wide enough to take in part of the neighbours' states, so its weight at the Fermi level can be too high.", "These states are calculated without spin–orbit coupling, which would split Ir 5d."], "caution": "The crystal's structure or ground state is in some doubt; see the notes after the results.", "structure": {"cell": {"a": 4.381, "b": 8.864, "c": 15.951}, "sites": [["Ca", "4g", 0, 0.2444, 0], ["Ca", "4i", 0, 0, 0.2056], ["Ir", "8l", 0, 0.2499, 0.3524], ["Ge", "4i", 0, 0, 0.4189], ["Ge", "4j", 0.5, 0, 0.0793], ["Ge", "8l", 0, 0.3483, 0.1988]], "relaxed_in": "r²SCAN", "starting_structure": "a calculated one from the Open Quantum Materials Database"}, "values": {"filled_shells": {"Ir 5d": {"electrons_per_atom": 8.2, "centre_eV": -2.8, "lower_mark_eV": -5.0, "upper_mark_eV": -1.0}, "Ge 4s": {"electrons_per_atom": 1.5, "centre_eV": -8.61, "lower_mark_eV": -10.7, "upper_mark_eV": -3.2}, "Ge 4p": {"electrons_per_atom": 3.0, "centre_eV": -3.1, "lower_mark_eV": -6.7, "upper_mark_eV": -0.5}}, "states_at_the_fermi_level_per_eV_per_atom": 0.51, "mean_states_per_eV_per_atom_in_ranges_from_the_fermi_level": {"−1.5 to 0 eV": 0.57, "−0.3 to 0 eV": 0.6, "0 to 0.3 eV": 0.39, "0 to 1.5 eV": 0.31}, "shares_at_the_fermi_level_percent": {"Ge 4p": 44, "Ir 5d": 26, "Ca 3d": 18, "Ge 4s": 4, "the rest": 7}, "states_at_the_fermi_level_per_eV_per_atom_of_its_element": {"Ca 3d": 0.37, "Ir 5d": 0.54, "Ge 4s": 0.039, "Ge 4p": 0.45}}, "ground_state": {"method": "r²SCAN", "program": "our DFT code", "energy_above_hull_meV_per_atom": 23, "magnetic_order": "none"}, "notes_on_the_results": {"notes": ["Within 1.5 eV of the Fermi level the density of states, per eV and atom and averaged over about 0.1 eV, is highest (0.70) at −0.65 eV. Within 1.5 eV of the Fermi level it is lowest (0.24) at +0.55 eV.", "The remaining notes are on the crystal's structure and ground state.", "Learned potentials relaxed some other structures of this formula and put them higher, and DFT didn't calculate them, so one may still be lower."]}, "run_times": {"this_property": ["Our DFT code, r²SCAN single point with density of states, 2 runs (16 atoms, 9×9×9 k-mesh, 16×16×16 k-mesh for the density of states): 3.2 to 4.0 min each on 16 vCPUs (Intel Xeon).", "Of these, the runs added for the analysis of the shells (methods run: r²SCAN) used 51 vCPU-minutes.", "Of these, the runs added for the analysis of the Fermi level (methods run: r²SCAN) used 65 vCPU-minutes.", "A calculation may also rest on runs that weren't added for it."]}}